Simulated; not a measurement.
{"formula": "Sr2CaPd4Sn3", "space_group": "P-4m2", "property": "plasma frequency and Fermi velocity", "method": {"name": "r²SCAN", "program": "The DFT code and BoltzTraP2 26.3.1", "known_error": "In our tests on 28 metals, its plasma frequencies missed the measured ones by 13% in the median and were mostly too high, most of all in the magnets Fe and FeSn, at 1.7 and 2.6 times the measured."}, "notes": ["BoltzTraP2 interpolated the bands from 544 irreducible k-points. The sums over the Fermi surface are at 300 K, without spin–orbit coupling. The plasma frequency is Drude's, unscreened. All electrons are taken to have one mean free path λ, which isn't calculated. Correlations that make electrons heavier are left out."], "structure": {"cell": {"a": 4.655, "c": 11.114}, "sites": [["Sr", "2g", 0, 0.5, 0.2699], ["Ca", "1a", 0, 0, 0], ["Pd", "1c", 0.5, 0.5, 0.5], ["Pd", "1d", 0, 0, 0.5], ["Pd", "2g", 0, 0.5, 0.8567], ["Sn", "1b", 0.5, 0.5, 0], ["Sn", "2g", 0, 0.5, 0.6192]], "relaxed_in": "r²SCAN", "starting_structure": "a calculated one from the Alexandria database"}, "values": {"plasma_frequency_eV": 3.64, "rms_fermi_velocity_1e5_m_per_s": 4.58, "resistivity_times_mean_free_path_1e-16_ohm_m2": 18.1, "lowest_plasma_frequency_eV": 2.67, "highest_plasma_frequency_eV": 4.04, "resistivity_times_mean_free_path_along_best_axis_1e-16_ohm_m2": 14.6, "resistivity_times_mean_free_path_along_worst_axis_1e-16_ohm_m2": 34.8}, "ground_state": {"method": "r²SCAN", "program": "dft", "energy_above_hull_meV_per_atom": 28, "magnetic_order": "none"}, "notes_on_the_results": {"notes": ["The plasma frequency is 4.04 eV in the ab plane and 2.67 along c, with a root mean square of 3.64. On their own k-mesh, these sums have 0.58 states per eV and atom at the Fermi level.", "The resistivity times λ is 14.6 × 10⁻¹⁶ Ω m² in the ab plane and 34.8 along c, with a harmonic mean of 18.1."]}, "run_times": {"this_property": ["r²SCAN single point with band energies (10 atoms, 196 k-points, bands at 40 k-points): 32 s on 4 vCPUs (AMD EPYC).", "r²SCAN single point with band energies, 6 runs (10 atoms, 196 k-points): from 17 s (bands at 92 k-points) to 43 s (bands at 320 k-points) on 16 vCPUs (AMD EPYC), summing to 3.1 min.", "BoltzTraP2, band interpolation and Boltzmann transport, 4 runs (10 atoms, 7 bands): from 4 s (40 irreducible k-points) to 5 s (544 irreducible k-points) on 4 vCPUs (AMD EPYC), summing to 17 s.", "Together these used 53 vCPU-minutes."]}}